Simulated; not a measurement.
{"formula": "TiNi14Ga", "space_group": "P4/mmm", "property": "electric field gradients and quadrupole couplings", "method": {"name": "r²SCAN", "program": "our DFT code", "known_error": "In our tests on 74 crystals, none a known magnet or with a U, 83 quadrupole couplings lay typically 10% from the measured ones, but small ones can be far off, and in four salts with nearly degenerate d orbitals Fe's Mössbauer splittings were mostly 1.6 to 3 times too large."}, "notes": ["The gradients are for atoms at rest. Vzz is the tensor's principal value of largest size. A coupling is the size of eQVzz/h, for the isotope's tabulated quadrupole moment Q (Stone, IAEA, INDC(NDS)-0833, 2021). A site's number counts its element's sites in the structure's order.", "The gradients are those of the magnetic state, whose order, uneven filling of the orbitals or slight distortion can give a site a gradient or an asymmetry that the structure's symmetry forbids. Where it makes a site's atoms differ, the largest is given. An NQR line leaves out the hyperfine field of that order, which would split it.", "The remaining notes are on the crystal's structure and ground state.", "r²SCAN can give a metal moments that are too large, or that the real one lacks, and can choose the wrong order."], "caution": "Some of these results are doubtful; see the notes after them.", "structure": {"cell": {"a": 4.973, "c": 7.052}, "sites": [["Ti", "1a", 0, 0, 0], ["Ni", "1b", 0, 0, 0.5], ["Ni", "1d", 0.5, 0.5, 0.5], ["Ni", "2e", 0, 0.5, 0.5], ["Ni", "2f", 0, 0.5, 0], ["Ni", "8r", 0.2503, 0.2503, 0.2565], ["Ga", "1c", 0.5, 0.5, 0]], "relaxed_in": "r²SCAN", "starting_structure": "a calculated one from the Alexandria database"}, "values": {"sites": {"Ti": {"Vzz_1e21_V_per_m2": -1.58, "asymmetry": 0.0, "isotope": "49Ti", "quadrupole_coupling_size_MHz": 9.45, "highest_NQR_line_MHz": 2.03}, "Ni1": {"Vzz_1e21_V_per_m2": 2.83, "asymmetry": 0.0, "isotope": "61Ni", "quadrupole_coupling_size_MHz": 11.1, "highest_NQR_line_MHz": 5.55}, "Ni2": {"Vzz_1e21_V_per_m2": -1.31, "asymmetry": 0.0, "isotope": "61Ni", "quadrupole_coupling_size_MHz": 5.15, "highest_NQR_line_MHz": 2.57}, "Ni3": {"Vzz_1e21_V_per_m2": 1.43, "asymmetry": 0.31, "isotope": "61Ni", "quadrupole_coupling_size_MHz": 5.61, "highest_NQR_line_MHz": 2.85}, "Ni4": {"Vzz_1e21_V_per_m2": 3.69, "asymmetry": 0.66, "isotope": "61Ni", "quadrupole_coupling_size_MHz": 14.4, "highest_NQR_line_MHz": 7.72}, "Ni5": {"Vzz_1e21_V_per_m2": -0.26, "asymmetry": 0.06, "isotope": "61Ni", "quadrupole_coupling_size_MHz": 1.0, "highest_NQR_line_MHz": 0.502}, "Ga": {"Vzz_1e21_V_per_m2": 0.16, "asymmetry": 0.0, "Vzz_axis": "along c", "isotope": "69Ga", "quadrupole_coupling_size_MHz": 0.667, "highest_NQR_line_MHz": 0.334}}}, "ground_state": {"method": "r²SCAN", "program": "our DFT code", "energy_above_hull_meV_per_atom": 45, "magnetic_order": "ferromagnetic"}, "notes_on_the_results": {"notes": ["By Löwdin's projections, Ga's p orbital along the axis of Vzz holds 0.95 electrons, and the two across it 0.95 each on average. These counts move charge from anions to cations, so they compare only between sites with like neighbours, and to about 0.03 electron. In our tests an imbalance of under 0.2 electron followed the gradient poorly.", "The gradient at Ni1, Ni2, Ni3, Ni4 and Ni5 is less sure than the known error says. In our repeats of gradients over 0.3 × 10²¹ V/m² that passed our other checks, our DFT code's and VASP's sizes differed by over a quarter at 17 of 48 sites of Ni and 12 of 44 of Ir, against 4% of all others.", "At Ti, Ni1, Ni2, Ni3, Ni4 and Ni5, a coarser mesh of k-points may change the gradient by up to a quarter, or by 0.04 × 10²¹ V/m² where it is small."]}, "run_times": {"this_property": ["Our DFT code, r²SCAN single point with electric field gradients, 2 runs (16 atoms, spin-polarised): 46 s (490 k-points) and 1.7 min (1,134 k-points) on 16 vCPUs.", "Our DFT code, r²SCAN single point (16 atoms, 1,176 k-points, spin-polarised): 3.1 min on 16 vCPUs (Intel Xeon).", "Together these used 88 vCPU-minutes."]}}